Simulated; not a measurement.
{"subject": "A step of wet etching: the Si–N bond of Si(OH)₃–NH₂, attacked in water by water, helped by F⁻, with 3 further water molecules", "context": "The cluster is a free molecule that stands for one site of silicon nitride, with no lattice to hold it. The etchant is met in ammonium fluoride. Clusters and etchants are crossed systematically, so this needn't be a workable etch, and one step's rate isn't a film's etch rate.", "cluster_smiles": "O[Si:1](O)(O)[NH2:2]", "etchant_smiles": "[OH2:3].[F-]", "numbered_atoms": "1 is the centre, 2 leaves it, and 3 or an atom like it attacks. Protons on N, O, S and halogens are free to move, so the names are of the starting forms.", "total_charge": -1, "method": {"search": "A learned potential (OrbMol-v2), with a correction for the solvent that we fitted to DFT, searched at random for the complexes, intermediates and saddles, with protons passing directly or by way of the other molecules. It kept only paths on which the named etchant breaks the named bond, though a water may bind the centre too, and which leave the cluster's other bonds whole. So an attack by another of the molecules, on another bond or on a capping group may be faster. Most of that search ran on a quicker network that we taught to copy the potential, which then refined the lowest. All structures are closed shells, so no path by way of radicals, or of the solid's own electrons and holes, was searched.", "structures_and_vibrations": "B3LYP-D4 in PySCF, in a C-PCM continuum of water with SMD's radii (but at least 2 Å for metals), then converged the lowest candidates, followed each saddle downhill to both its ends by relaxations in short steps, and gave the vibrations, by differences of its forces. Its basis is def2-SVP on H to F, and def2-TZVP on heavier atoms without the main groups' f functions, with diffuse functions on N, chalcogens and halogens. Every structure, vibration and energy here is from DFT or beyond. ", "energies": "Final energies are single points by PySCF, in the def2-TZVPD basis with density fitting, in SMD's continuum of water at 25 °C, with SMD18's radii for Br and I and at least 2 Å for each metal. Elements past Kr have def2's scalar-relativistic core potentials, and there is no other relativity, no spin–orbit coupling and no counterpoise correction. The second continuum is C-PCM, with 1.2 times the van der Waals radii (1.32 Å for H, and at least 2.4 Å for metals) and no surface tensions. The values in a vacuum are on the same structures. There most ions with two or more negative charges don't bind their last electrons, which only the basis holds in. CCSD(T) is a composite estimate of its basis limit in a vacuum, with ωB97M-V's solvation energy added: Hartree–Fock in quadruple zeta, MP2's correlation extrapolated from triple and quadruple zeta (both by PySCF), and Psi4's DLPNO-CCSD(T) less its local MP2 in triple zeta, with its normal cut-offs, but for a tight one on pairs and looser ones on triples. The bases are jun-cc-pV(n+d)Z for H, B to F and Al to Cl, cc-pwCVnZ for the d block, and aug-cc-pwCVnZ less its highest diffuse shell for the heavier p block, with core potentials from Cu on. The d block's outer cores and the heavier p block's d shells are correlated, and other cores are frozen. On 14 small reactions of ours, the local approximation was 0.014 eV (0.6% of their mean size) from canonical CCSD(T) on average, and at most 0.04 eV (3%), and bound every complex a little too weakly.", "charges_and_bond_orders": "Charges, Wiberg's bond orders (both in intrinsic atomic orbitals) and frontier levels are ωB97M-V's in SMD. Atoms are numbered by their lines in that point's own structure, and angles are in degrees.", "free_energies": "A free energy adds to each method's energy the zero-point and thermal terms of a rigid rotor and harmonic oscillator, with Grimme's free-rotor entropy for soft modes, at 1 mol/L. Each state is the lowest arrangement that was found for it, with no symmetry number or entropy of conformers, so values are for one bond. Changes of conformer and of hydrogen bonds, the moves of protons away from an intermediate's centre or within the reactants' and products' complexes, and a metal's uptake of water are all taken to be fast.", "barriers_and_rates": "The barrier is the largest rise in free energy along the path, from the separate reactants, their complex, or any intermediate that is reached before that rise's top. B3LYP-D4, with estimated thermal terms, judges which minima off the path are so reached. But where such a minimum seemed deep enough to raise the barrier, and its way in lay within about 30 kJ/mol of that top, ωB97M-V at 25 °C settles it for all methods. Every method's barrier is along the path that is lowest by ωB97M-V, which needn't be its own lowest. Rates are Eyring's, with no tunnelling or recrossing. The continuum is that of pure water at 25 °C at every temperature, which is a rough stand-in for a hot or concentrated bath, and its own entropy is counted in the energy. Bringing molecules together costs a gas's entropy here, so a barrier from the separate reactants probably grows too fast with temperature, by roughly 15 kJ/mol in 100 K, and these rates give no reliable activation energy."}, "known_errors": "These calculations missed their check against measurements, in every method. On 31 measured rates of molecules in water, ωB97M-V's barriers are 13 kJ/mol (17%) off on average, which is over a hundredfold in rate. It orders 49 of 53 clearly different pairs of molecules' rates rightly, but its differences are about as far off as the measured ones are large. Against 19 etch rates of Si, Ge and their compounds, each taken as one site's barrier, it's 27 kJ/mol (30%) off, and orders only 16 of 21 clear pairs rightly, so it doesn't predict selectivities. Its 22 activation energies are 30 kJ/mol (51%) too low on average. No molecule tested an oxidation, fluoride's attack on Si, or any bond of Si or Ge but Si–O, and nothing tested HfO₂, ZrO₂, a low-k film or any III–V compound but AlN. For Si–N bonds, ωB97M-V's barriers are 38 kJ/mol (40%) too low on average against six etch rates of silicon nitride, and they wrongly make it faster than silica in dilute HF. Water's own path also runs in such a bath, so a barrier above water's doesn't mean that this etchant slows the step. In our own tests, three new searches in place of the one, with an earlier and less thorough way of following them up, moved 102 barriers by 4 kJ/mol (6%) on average, 13 of them by over 10, and by at most 26. Converging and vibrating the structures again in a triple-zeta basis on every atom moved 21 smaller cases' barriers by 1.2 kJ/mol (1.4%) on average, and by at most 4. The forces leave out the grid's response. Adding it, on a finer grid, moved 34 structures' free energies by 0.3 kJ/mol on average (0.4% of a typical barrier), and by at most 3.", "separate_reactants": {"about": "The zero of every level is the cluster alone at 1 mol/L, and the etchant together with its waters at 1 mol/L, each in the continuum. The etchant's waters are arranged as in a further search, for forms with fewer hydrogen bonds, whose softer vibrations lower the free energy. ", "cluster": {"centre": "Si2", "centre's_charge": 1.91, "centre's_neighbours": [{"atoms": "Si2–N1", "group": "NH₂, which leaves", "length_ang": 1.694, "bond_order": 0.83, "charge": -1.07, "hydrogen_bonds_accepted": 0}, {"atoms": "Si2–O3", "group": "OH", "length_ang": 1.649, "bond_order": 0.73, "charge": -0.92, "hydrogen_bonds_accepted": 0, "angle_from_the_leaving_atom": 118}, {"atoms": "Si2–O4", "group": "OH", "length_ang": 1.646, "bond_order": 0.74, "charge": -0.92, "hydrogen_bonds_accepted": 0, "angle_from_the_leaving_atom": 104}, {"atoms": "Si2–O5", "group": "OH", "length_ang": 1.644, "bond_order": 0.73, "charge": -0.92, "hydrogen_bonds_accepted": 0, "angle_from_the_leaving_atom": 111}], "highest_filled_eV": -10.012, "lowest_empty_eV": 0.642}, "etchant_with_its_waters": {"molecules": "F⁻ + 4 H₂O", "highest_filled_eV": -11.175, "imaginary_modes_counted_as_real_per_cm": ["52i", "10i"]}}, "mechanism": "associative: the centre takes a new group, and the bond breaks afterwards", "lowest_path_found": [{"point": "the reactants' complex", "molecules": "SiH₅NO₃ + F⁻ + 4 H₂O", "free_energy_at_25_C_kJ_per_mol": {"ωB97M-V": 29.7, "PBE0-D3(BJ)": 19.1, "r²SCAN-D4": 16.4, "LC-ωPBE-D3(BJ)": 33.1, "CCSD(T)": 34.6, "ωB97M-V in C-PCM": 18.8}, "energy_without_thermal_terms_by_ωB97M-V_kJ_per_mol": -59.1, "centre": "Si2", "centre's_charge": 1.9, "centre's_neighbours": [{"atoms": "Si2–N5", "group": "NH₂, which leaves", "length_ang": 1.723, "bond_order": 0.75, "charge": -1.04, "hydrogen_bonds_accepted": 1}, {"atoms": "Si2–O1", "group": "OH", "length_ang": 1.651, "bond_order": 0.72, "charge": -0.93, "hydrogen_bonds_accepted": 0, "angle_from_the_leaving_atom": 109}, {"atoms": "Si2–O3", "group": "OH", "length_ang": 1.632, "bond_order": 0.77, "charge": -0.96, "hydrogen_bonds_accepted": 0, "angle_from_the_leaving_atom": 109}, {"atoms": "Si2–O4", "group": "OH", "length_ang": 1.63, "bond_order": 0.78, "charge": -0.96, "hydrogen_bonds_accepted": 0, "angle_from_the_leaving_atom": 110}]}, {"point": "saddle 1", "what": "Between the two ends of its descents, Si2–O9 forms.", "unstable_mode_per_cm": "134i", "that_mode_mostly_changes": ["Si2–O9"], "free_energy_at_25_C_kJ_per_mol": {"ωB97M-V": 72.1, "PBE0-D3(BJ)": 67.1, "r²SCAN-D4": 58.6, "LC-ωPBE-D3(BJ)": 72.3, "CCSD(T)": 79.3, "ωB97M-V in C-PCM": 66.7}, "energy_without_thermal_terms_by_ωB97M-V_kJ_per_mol": -13.2, "centre": "Si2", "centre's_charge": 1.83, "centre's_neighbours": [{"atoms": "Si2–N5", "group": "NH₃, which leaves", "length_ang": 1.92, "bond_order": 0.45, "charge": -0.77, "hydrogen_bonds_accepted": 0}, {"atoms": "Si2–O1", "group": "OH", "length_ang": 1.664, "bond_order": 0.71, "charge": -0.93, "hydrogen_bonds_accepted": 0, "angle_from_the_leaving_atom": 90}, {"atoms": "Si2–O3", "group": "OH", "length_ang": 1.644, "bond_order": 0.77, "charge": -0.96, "hydrogen_bonds_accepted": 0, "angle_from_the_leaving_atom": 92}, {"atoms": "Si2–O4", "group": "O", "length_ang": 1.595, "bond_order": 0.9, "charge": -1.04, "hydrogen_bonds_accepted": 3, "angle_from_the_leaving_atom": 97}, {"atoms": "Si2–O9", "group": "OH₂", "length_ang": 2.202, "bond_order": 0.26, "charge": -0.76, "hydrogen_bonds_accepted": 0, "angle_from_the_leaving_atom": 172}]}, {"point": "intermediate 1", "what": "an adduct", "molecules": "SiH₇NO₄ + F⁻ + 3 H₂O", "free_energy_at_25_C_kJ_per_mol": {"ωB97M-V": 68.5, "PBE0-D3(BJ)": 62.0, "r²SCAN-D4": 53.0, "LC-ωPBE-D3(BJ)": 67.0, "CCSD(T)": 74.7, "ωB97M-V in C-PCM": 62.6}, "energy_without_thermal_terms_by_ωB97M-V_kJ_per_mol": -16.8, "centre": "Si2", "centre's_charge": 1.83, "centre's_neighbours": [{"atoms": "Si2–N5", "group": "NH₃, which leaves", "length_ang": 1.957, "bond_order": 0.42, "charge": -0.76, "hydrogen_bonds_accepted": 0}, {"atoms": "Si2–O1", "group": "OH", "length_ang": 1.674, "bond_order": 0.7, "charge": -0.93, "hydrogen_bonds_accepted": 0, "angle_from_the_leaving_atom": 88}, {"atoms": "Si2–O3", "group": "OH", "length_ang": 1.661, "bond_order": 0.73, "charge": -0.95, "hydrogen_bonds_accepted": 0, "angle_from_the_leaving_atom": 88}, {"atoms": "Si2–O4", "group": "O", "length_ang": 1.606, "bond_order": 0.88, "charge": -1.05, "hydrogen_bonds_accepted": 3, "angle_from_the_leaving_atom": 94}, {"atoms": "Si2–O9", "group": "OH₂", "length_ang": 1.99, "bond_order": 0.37, "charge": -0.75, "hydrogen_bonds_accepted": 0, "angle_from_the_leaving_atom": 173}]}, {"point": "saddle 2", "what": "Between the two ends of its descents, Si2–N5 breaks and H21 moves from O9 to F7.", "unstable_mode_per_cm": "194i", "that_mode_mostly_changes": ["Si2–N5"], "free_energy_at_25_C_kJ_per_mol": {"ωB97M-V": 75.8, "PBE0-D3(BJ)": 73.2, "r²SCAN-D4": 64.5, "LC-ωPBE-D3(BJ)": 81.8, "CCSD(T)": 79.9, "ωB97M-V in C-PCM": 69.6}, "energy_without_thermal_terms_by_ωB97M-V_kJ_per_mol": 0.7, "centre": "Si2", "centre's_charge": 1.84, "centre's_neighbours": [{"atoms": "Si2–N5", "group": "NH₃, which leaves", "length_ang": 2.429, "bond_order": 0.21, "charge": -0.8, "hydrogen_bonds_accepted": 0}, {"atoms": "Si2–O1", "group": "OH", "length_ang": 1.676, "bond_order": 0.67, "charge": -0.89, "hydrogen_bonds_accepted": 1, "angle_from_the_leaving_atom": 83}, {"atoms": "Si2–O3", "group": "OH", "length_ang": 1.673, "bond_order": 0.69, "charge": -0.93, "hydrogen_bonds_accepted": 0, "angle_from_the_leaving_atom": 78}, {"atoms": "Si2–O4", "group": "O", "length_ang": 1.591, "bond_order": 0.95, "charge": -1.09, "hydrogen_bonds_accepted": 2, "angle_from_the_leaving_atom": 85}, {"atoms": "Si2–O9", "group": "OH", "length_ang": 1.745, "bond_order": 0.56, "charge": -0.83, "hydrogen_bonds_accepted": 1, "angle_from_the_leaving_atom": 173}], "other_changing_bonds": [{"atoms": "F7–H21", "length_ang": 1.042, "bond_order": 0.51}, {"atoms": "O9–H21", "length_ang": 1.342, "bond_order": 0.3}]}, {"point": "the products' complex", "molecules": "SiH₄O₄ + NH₃ + F⁻ + 3 H₂O", "free_energy_at_25_C_kJ_per_mol": {"ωB97M-V": -17.4, "PBE0-D3(BJ)": -25.1, "r²SCAN-D4": -34.7, "LC-ωPBE-D3(BJ)": -12.4, "CCSD(T)": -12.5, "ωB97M-V in C-PCM": -26.2}, "energy_without_thermal_terms_by_ωB97M-V_kJ_per_mol": -106.8, "centre": "Si2", "centre's_charge": 1.93, "centre's_neighbours": [{"atoms": "Si2–N5", "group": "NH₃, which leaves", "length_ang": 3.715, "bond_order": 0, "charge": -0.81, "hydrogen_bonds_accepted": 1}, {"atoms": "Si2–O1", "group": "OH", "length_ang": 1.645, "bond_order": 0.73, "charge": -0.92, "hydrogen_bonds_accepted": 0}, {"atoms": "Si2–O3", "group": "OH", "length_ang": 1.632, "bond_order": 0.77, "charge": -0.97, "hydrogen_bonds_accepted": 0}, {"atoms": "Si2–O4", "group": "OH", "length_ang": 1.639, "bond_order": 0.75, "charge": -0.95, "hydrogen_bonds_accepted": 0}, {"atoms": "Si2–O10", "group": "OH", "length_ang": 1.632, "bond_order": 0.75, "charge": -0.94, "hydrogen_bonds_accepted": 1}], "imaginary_modes_counted_as_real_per_cm": ["40i"]}], "barrier": {"at_25_C_kJ_per_mol": {"ωB97M-V": 75.8, "PBE0-D3(BJ)": 73.2, "r²SCAN-D4": 64.5, "LC-ωPBE-D3(BJ)": 81.8, "CCSD(T)": 79.9, "ωB97M-V in C-PCM": 69.6}, "range_over_the_methods_kJ_per_mol": 17.3, "that_range_as_percent_of_ωB97M-V's_barrier": 23, "by_ωB97M-V_it_runs": "from the separate reactants to saddle 2", "its_parts_by_ωB97M-V_kJ_per_mol": {"energy_in_a_vacuum": -40.1, "the_continuum": 40.8, "zero_point_energy": 12.7, "thermal_enthalpy": -6.8, "minus_T_times_entropy": 69.2}, "the_same_rise_by_the_structures'_B3LYP-D4_kJ_per_mol": 75.6}, "rates": [{"celsius": 25, "barrier_by_ωB97M-V_kJ_per_mol": 75.8, "log10_of_the_rate_per_second_with_1_mol_per_L_of_etchant": {"ωB97M-V": -0.5, "PBE0-D3(BJ)": 0.0, "r²SCAN-D4": 1.5, "LC-ωPBE-D3(BJ)": -1.5, "CCSD(T)": -1.2, "ωB97M-V in C-PCM": 0.6}, "log10_of_the_dilute_rate_constant_from_the_separate_reactants_by_ωB97M-V_L_per_mol_s": -0.5}, {"celsius": 80, "barrier_by_ωB97M-V_kJ_per_mol": 88.2, "log10_of_the_rate_per_second_with_1_mol_per_L_of_etchant": {"ωB97M-V": -0.2, "PBE0-D3(BJ)": 0.2, "r²SCAN-D4": 1.5, "LC-ωPBE-D3(BJ)": -1.1, "CCSD(T)": -0.8, "ωB97M-V in C-PCM": 0.7}}], "another_path": {"mechanism": "associative: the centre takes a new group, and the bond breaks afterwards", "points": ["the reactants' complex", {"point": "saddle 3", "what": "Between the two ends of its descents, Si2–O8 forms, H19 moves from O8 to O9 and H21 moves from O9 to O4.", "unstable_mode_per_cm": "766i", "that_mode_mostly_changes": ["O9–H21", "O4–H21"], "free_energy_at_25_C_kJ_per_mol": {"ωB97M-V": 77.2, "PBE0-D3(BJ)": 66.6, "r²SCAN-D4": 52.8, "LC-ωPBE-D3(BJ)": 74.6, "CCSD(T)": 85.9, "ωB97M-V in C-PCM": 73.1}, "energy_without_thermal_terms_by_ωB97M-V_kJ_per_mol": -12.7, "centre": "Si2", "centre's_charge": 1.84, "centre's_neighbours": [{"atoms": "Si2–N5", "group": "NH₃, which leaves", "length_ang": 1.948, "bond_order": 0.43, "charge": -0.76, "hydrogen_bonds_accepted": 0}, {"atoms": "Si2–O1", "group": "OH", "length_ang": 1.658, "bond_order": 0.73, "charge": -0.95, "hydrogen_bonds_accepted": 0, "angle_from_the_leaving_atom": 88}, {"atoms": "Si2–O3", "group": "OH", "length_ang": 1.669, "bond_order": 0.71, "charge": -0.93, "hydrogen_bonds_accepted": 0, "angle_from_the_leaving_atom": 87}, {"atoms": "Si2–O4", "group": "OH", "length_ang": 1.634, "bond_order": 0.79, "charge": -1.0, "hydrogen_bonds_accepted": 1, "angle_from_the_leaving_atom": 91}, {"atoms": "Si2–O8", "group": "OH₂", "length_ang": 1.926, "bond_order": 0.41, "charge": -0.76, "hydrogen_bonds_accepted": 0, "angle_from_the_leaving_atom": 177}], "other_changing_bonds": [{"atoms": "O4–H21", "length_ang": 1.157, "bond_order": 0.48}, {"atoms": "O8–H19", "length_ang": 1.039, "bond_order": 0.63}, {"atoms": "O9–H19", "length_ang": 1.521, "bond_order": 0.21}, {"atoms": "O9–H21", "length_ang": 1.279, "bond_order": 0.37}]}, {"point": "intermediate 2", "what": "an adduct", "molecules": "SiH₇NO₄ + F⁻ + 3 H₂O", "free_energy_at_25_C_kJ_per_mol": {"ωB97M-V": 15.8, "PBE0-D3(BJ)": 16.7, "r²SCAN-D4": 5.8, "LC-ωPBE-D3(BJ)": 19.8, "CCSD(T)": 19.6, "ωB97M-V in C-PCM": 12.2}, "energy_without_thermal_terms_by_ωB97M-V_kJ_per_mol": -80.0, "centre": "Si2", "centre's_charge": 1.85, "centre's_neighbours": [{"atoms": "Si2–N5", "group": "NH₃, which leaves", "length_ang": 2.011, "bond_order": 0.39, "charge": -0.76, "hydrogen_bonds_accepted": 0}, {"atoms": "Si2–O1", "group": "OH", "length_ang": 1.675, "bond_order": 0.7, "charge": -0.95, "hydrogen_bonds_accepted": 0, "angle_from_the_leaving_atom": 85}, {"atoms": "Si2–O3", "group": "OH", "length_ang": 1.686, "bond_order": 0.68, "charge": -0.94, "hydrogen_bonds_accepted": 0, "angle_from_the_leaving_atom": 83}, {"atoms": "Si2–O4", "group": "OH", "length_ang": 1.734, "bond_order": 0.61, "charge": -0.93, "hydrogen_bonds_accepted": 1, "angle_from_the_leaving_atom": 175}, {"atoms": "Si2–O9", "group": "OH", "length_ang": 1.674, "bond_order": 0.71, "charge": -0.95, "hydrogen_bonds_accepted": 0, "angle_from_the_leaving_atom": 85}], "imaginary_modes_counted_as_real_per_cm": ["74i"]}, {"point": "saddle 4", "what": "Between the two ends of its descents, Si2–N5 breaks.", "unstable_mode_per_cm": "171i", "that_mode_mostly_changes": ["Si2–N5"], "free_energy_at_25_C_kJ_per_mol": {"ωB97M-V": 29.2, "PBE0-D3(BJ)": 31.7, "r²SCAN-D4": 20.0, "LC-ωPBE-D3(BJ)": 38.6, "CCSD(T)": 36.6, "ωB97M-V in C-PCM": 21.9}, "energy_without_thermal_terms_by_ωB97M-V_kJ_per_mol": -66.7, "centre": "Si2", "centre's_charge": 1.88, "centre's_neighbours": [{"atoms": "Si2–N5", "group": "NH₃, which leaves", "length_ang": 2.482, "bond_order": 0.19, "charge": -0.81, "hydrogen_bonds_accepted": 0}, {"atoms": "Si2–O1", "group": "OH", "length_ang": 1.665, "bond_order": 0.7, "charge": -0.89, "hydrogen_bonds_accepted": 1, "angle_from_the_leaving_atom": 82}, {"atoms": "Si2–O3", "group": "OH", "length_ang": 1.664, "bond_order": 0.72, "charge": -0.97, "hydrogen_bonds_accepted": 0, "angle_from_the_leaving_atom": 177}, {"atoms": "Si2–O4", "group": "OH", "length_ang": 1.658, "bond_order": 0.72, "charge": -0.92, "hydrogen_bonds_accepted": 0, "angle_from_the_leaving_atom": 77}, {"atoms": "Si2–O9", "group": "OH", "length_ang": 1.655, "bond_order": 0.72, "charge": -0.92, "hydrogen_bonds_accepted": 1, "angle_from_the_leaving_atom": 78}]}, "the products' complex"], "barrier_at_25_C_kJ_per_mol": {"ωB97M-V": 77.2, "PBE0-D3(BJ)": 66.6, "r²SCAN-D4": 52.8, "LC-ωPBE-D3(BJ)": 74.6, "CCSD(T)": 85.9, "ωB97M-V in C-PCM": 73.1}}, "net_reaction": {"about": "That bond's reaction with the neutral reagent, between separate molecules in the continuum with no explicit water, each at 1 mol/L but for water, which is pure. Against eight measured equilibria, ωB97M-V's net reactions are 28 kJ/mol (109%) too favourable for the four in which HF replaces a borate's OH, and 6 (47%) off on average for the rest.", "smiles": "N[Si](O)(O)O + O >> N + O[Si](O)(O)O", "free_energy_at_25_C_kJ_per_mol": {"ωB97M-V": -44.4, "PBE0-D3(BJ)": -42.2, "r²SCAN-D4": -47.3, "LC-ωPBE-D3(BJ)": -41.1, "CCSD(T)": -44.9, "ωB97M-V in C-PCM": -50.0}, "energy_without_thermal_terms_by_ωB97M-V_kJ_per_mol": -36.4}, "other_saddles_or_held_points": {"about": "These are the structures' own B3LYP-D4 energies, with no thermal terms, above the reactants' complex. None is on the paths above.", "list": [{"between": ["intermediate 2", "an adduct"], "is_a_saddle": true, "energy_kJ_per_mol": 60.1, "changing_bonds_ang": ["O–H 1.25", "O–H 1.12", "F–H 1.11", "O–H 1.32"]}, {"between": ["intermediate 2", "intermediate 1"], "is_a_saddle": true, "energy_kJ_per_mol": 65.0, "changing_bonds_ang": ["O–H 1.16", "O–H 1.28", "O–H 1.54", "O–H 1.03"]}]}, "starts_in_the_search": 9617, "series": ["Si–NH₂, with NH₂ or OH on the centre, in which what changes is the number of OH groups on the centre", "Si(OH)₃ bound to N, in which what changes is the group that leaves", "M(OH)₃–NH₂, in which what changes is the element M", "Si(OH)₃–NH₂ with each etchant"], "structures_ang": {"the separate cluster": ["N -0.417 1.092 0.897", "Si 0.075 -0.104 -0.197", "O 1.586 -0.743 -0.027", "O -1.065 -1.280 -0.042", "O 0.206 0.508 -1.717", "H -0.840 0.843 1.788", "H 0.068 1.985 0.951", "H 1.810 -1.150 0.822", "H -0.874 -2.156 -0.409", "H -0.549 1.004 -2.066"], "the reactants' complex": ["O 1.543 3.086 1.454", "Si 0.829 1.707 0.894", "O 1.863 1.024 -0.168", "O -0.603 2.138 0.246", "N 0.573 0.620 2.206", "O -1.307 -1.327 1.248", "F -2.240 0.363 -0.541", "O 0.380 -3.027 0.003", "O -1.253 -0.343 -2.805", "O 1.183 -1.020 -1.720", "H 1.694 3.809 0.827", "H 1.579 0.247 -0.732", "H -1.252 1.433 -0.072", "H 0.044 0.977 3.003", "H 1.395 0.126 2.556", "H -1.735 -0.759 0.554", "H -0.638 -0.715 1.646", "H -0.297 -2.460 0.465", "H -0.129 -3.728 -0.431", "H -1.678 -0.042 -1.948", "H -1.225 0.445 -3.368", "H 0.339 -0.770 -2.171", "H 0.936 -1.786 -1.146"], "saddle 1": ["O 1.534 0.718 1.643", "Si 0.220 0.023 0.898", "O -0.635 -1.087 1.758", "O -0.027 0.243 -0.663", "N -0.901 1.451 1.523", "O 1.223 -1.324 -2.320", "F 0.349 -3.431 1.541", "O -2.555 0.231 -1.511", "O 1.633 -1.603 0.441", "O 0.168 2.724 -1.616", "H 2.351 0.209 1.542", "H -0.334 -2.046 1.723", "H -0.601 2.358 1.151", "H -0.917 1.536 2.545", "H -1.872 1.319 1.221", "H 1.916 -0.813 -2.765", "H 0.712 -0.653 -1.762", "H -2.912 -0.644 -1.303", "H -1.609 0.203 -1.186", "H 1.671 -1.706 -0.535", "H 1.227 -2.457 0.816", "H 0.094 1.792 -1.261", "H -0.734 2.955 -1.882"], "intermediate 1": ["O 1.522 0.725 1.638", "Si 0.262 -0.050 0.857", "O -0.655 -1.107 1.752", "O -0.032 0.229 -0.697", "N -0.901 1.396 1.476", "O 1.231 -1.354 -2.302", "F 0.540 -3.439 1.549", "O -2.573 0.324 -1.465", "O 1.526 -1.530 0.442", "O 0.191 2.716 -1.595", "H 2.369 0.262 1.567", "H -0.348 -2.049 1.763", "H -0.608 2.301 1.097", "H -0.924 1.490 2.496", "H -1.867 1.250 1.167", "H 1.941 -0.861 -2.741", "H 0.701 -0.662 -1.783", "H -2.951 -0.548 -1.282", "H -1.619 0.256 -1.167", "H 1.603 -1.658 -0.533", "H 1.197 -2.434 0.864", "H 0.103 1.777 -1.254", "H -0.709 2.967 -1.850"], "saddle 2": ["O 0.453 0.853 1.494", "Si -0.064 0.040 0.123", "O -1.091 -1.234 0.472", "O -0.124 0.776 -1.286", "N -2.145 1.206 0.581", "O 1.941 -0.011 -2.664", "F 2.462 -2.435 1.442", "O -2.259 0.692 -2.803", "O 1.402 -0.893 -0.033", "O 1.844 -0.560 3.470", "H -0.205 1.433 1.901", "H -0.667 -2.099 0.370", "H -2.077 2.220 0.467", "H -2.611 1.032 1.475", "H -2.775 0.874 -0.152", "H 1.641 -0.626 -3.349", "H 1.095 0.349 -2.237", "H -1.451 0.740 -2.200", "H -2.698 1.548 -2.697", "H 1.828 -0.804 -0.912", "H 1.999 -1.771 0.787", "H 2.154 -1.313 2.933", "H 1.348 -0.017 2.818"], "the products' complex": ["O 1.592 2.945 0.721", "Si 0.925 1.656 -0.054", "O 1.939 0.385 0.096", "O 0.688 2.074 -1.621", "N -0.613 -0.253 2.739", "O -2.194 -0.366 -0.858", "F 1.382 -1.608 -1.376", "O -0.212 -0.157 -2.889", "O -0.695 -2.615 -0.194", "O -0.523 1.365 0.640", "H 2.480 3.224 0.452", "H 1.749 -0.427 -0.474", "H 0.358 1.335 -2.199", "H -1.570 -0.555 2.934", "H -0.070 -1.099 2.550", "H -0.544 0.760 1.475", "H -1.712 0.322 -0.350", "H 0.418 -0.765 -2.417", "H -1.033 -0.232 -2.354", "H -1.759 -1.204 -0.572", "H -0.506 -2.662 0.755", "H -0.246 0.146 3.607", "H 0.144 -2.267 -0.612"], "saddle 3": ["O 0.300 1.760 0.248", "Si -0.993 0.727 0.168", "O -2.480 1.328 -0.295", "O -0.843 -0.840 0.608", "N -1.447 1.244 1.990", "O 2.967 -0.771 -0.894", "F 1.656 1.302 -1.956", "O -0.600 0.308 -1.671", "O -0.614 -2.199 -1.387", "O 1.648 -1.318 1.567", "H 0.923 1.727 -0.521", "H -2.650 1.274 -1.246", "H -2.296 0.775 2.318", "H -1.605 2.251 2.090", "H -0.701 0.994 2.645", "H 2.516 -0.953 -0.042", "H 2.487 0.001 -1.283", "H 0.317 0.671 -1.939", "H -0.562 -0.726 -1.761", "H 0.290 -2.545 -1.438", "H -0.723 -1.578 -0.275", "H 0.707 -1.176 1.281", "H 1.702 -2.258 1.793"], "intermediate 2": ["O 1.381 0.856 0.550", "Si 0.635 0.320 -0.850", "O 1.395 -0.838 -1.812", "O -0.390 -0.874 -0.120", "N 1.892 1.582 -1.783", "O 0.132 0.178 2.964", "F -2.117 0.006 1.703", "O -3.139 1.022 -0.432", "O -0.570 1.286 -1.495", "O 0.862 -2.867 1.207", "H 0.988 0.530 1.391", "H 1.039 -1.727 -1.669", "H -1.047 -0.547 0.541", "H 1.749 1.588 -2.796", "H 2.872 1.337 -1.621", "H 0.357 -0.725 3.235", "H -0.774 0.102 2.546", "H -3.697 0.339 -0.833", "H -2.819 0.627 0.430", "H 0.394 -2.147 0.705", "H -1.486 1.097 -1.190", "H 0.576 -3.689 0.784", "H 1.765 2.543 -1.457"], "saddle 4": ["O 1.584 -0.191 0.856", "Si 0.787 -0.900 -0.423", "O -0.090 -2.054 0.393", "O 1.680 -1.888 -1.411", "N 2.169 0.712 -1.710", "O -0.479 0.818 2.595", "F -2.048 -1.149 1.884", "O -2.926 -0.488 -0.433", "O -0.357 0.052 -1.147", "O -0.751 2.478 0.308", "H 2.174 0.544 0.639", "H -0.816 -1.743 0.997", "H 1.470 -2.827 -1.288", "H 1.904 0.551 -2.683", "H 3.182 0.584 -1.657", "H 0.342 0.498 2.171", "H -1.132 0.094 2.389", "H -2.683 -0.721 0.513", "H -3.383 0.365 -0.379", "H -0.574 1.749 -0.321", "H -1.300 -0.198 -0.952", "H -0.728 2.016 1.176", "H 1.978 1.698 -1.515"]}, "run_times": ["search by a learned potential (OrbMol-v2) plus a model of solvation, 2 runs (13 to 23 atoms): 417 to 1,082 s each on 16 vCPUs (AMD EPYC).", "convergence of saddles, with the descents to their ends, by B3LYP-D4 in C-PCM water, in PySCF, 8 runs (23 atoms): 156 to 1,065 s each on 8 vCPUs (AMD EPYC, Intel Xeon).", "relaxation of the lowest candidates by B3LYP-D4 in C-PCM water, in PySCF, 6 runs (23 atoms): 33 to 402 s each on 8 vCPUs (AMD EPYC, Intel Xeon).", "vibrations by B3LYP-D4 in C-PCM water, in PySCF, 8 runs (23 atoms): 351 to 833 s each on 16 vCPUs (AMD EPYC, Intel Xeon).", "search by a learned potential (OrbMol-v2) plus a model of solvation, 4 runs (3 to 10 atoms): 10 to 237 s each on 4 vCPUs (AMD EPYC).", "relaxation of the lowest candidates by B3LYP-D4 in C-PCM water, in PySCF, 5 runs (3 to 13 atoms): 17 to 125 s each on 4 vCPUs (AMD EPYC, Intel Xeon).", "vibrations by B3LYP-D4 in C-PCM water, in PySCF, 5 runs (3 to 13 atoms): 7 to 176 s each on 4 vCPUs (AMD EPYC).", "def2-TZVPD single points in PySCF, in four functionals in SMD water, and in ωB97M-V also in C-PCM and a vacuum, 13 runs (3 to 23 atoms): 14 to 614 s each on 4 vCPUs (AMD EPYC, Intel Xeon)."]}